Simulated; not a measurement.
{"step": "CH3C(O)2CHC(CH3)O* → acac* + O*", "abbreviations": {"acac": "acetylacetonate, C5H7O2"}, "face": "Rh(211)", "about": "Part of a network of reactions for the thermal atomic layer deposition of Rh on itself. The slab was cut from the crystal at rev-vdW-DF2's lattice (a = 3.811 Å), and is 8.4 Å thick, with its lowest 50% of atoms held. It has (111) terraces three atoms wide, between (100) steps. In rev-vdW-DF2's tests of this slab with Cl, CO and an adatom, a finer k-mesh than the energies' moved an energy of adsorption by up to 0.02 eV (1.3%), a wider cell (where the site was the same) by 0.006 eV (0.4%), and more held layers by 0.03 eV (1.7%), where the percentages are of those energies' mean size. The clean slab has no moment in rev-vdW-DF2, but r²SCAN+rVV10 has a magnetic state that is 2 meV an atom lower, which isn't used.", "method": "Plane-wave PAW DFT in our DFT code. rev-vdW-DF2 made the structures and vibrations, from starts that learned potentials proposed, and r²SCAN+rVV10, optB88-vdW and RPBE are single points on those structures. optB88-vdW is close kin to rev-vdW-DF2, so their agreement shows little, and RPBE has no dispersion, so it binds large fragments too weakly. A star marks what is adsorbed. Each fragment is alone in its cell on a clean face, where a film that grows is crowded and rough. Energies are electronic, with no zero-point energy unless they say so. The slab is Rh72, with its lowest 36 atoms held, in a cell of 1.07 nm² by 25 Å, with a dipole correction. Its k-mesh is 2×2 shifted for structures and 3×3 for energies, which are extrapolated from a Gaussian smearing of 0.2 eV. Each energy had a search for lower electronic states. rev-vdW-DF2's also tested for a magnet, and the other methods have spin only where it found one. Wavenumbers are with the slab held still, so by the reduced mass the stretch of a bond to one of its atoms is too low, by up to about half where that atom is much the lighter. Reactants and products are each at their lowest found, and apart, from runs that aren't among those timed here. Atoms count as bonded within 1.22 times the sum of their covalent radii plus 0.1 Å, and hollows of different stacking aren't told apart.", "search": "The learned potential PET-MAD began 18 scans and 40 guesses with the bonds half made, and refined the lowest, which it also tried at 24 other places. Another learned potential climbed from 32 copies of the lowest tops. DFT tried 3 of the lowest paths, and a lower one may exist. Moves between sites and conformers are taken to be faster than the step. One calculator jumped between all these structures, which is the likely cause of any warning on its trajectory's energy.", "known_errors": ["Against 15 barriers of small molecules on Ru, Rh, Ir and NiAl, derived from measurements (three are those of functionals that match molecular beams, one of them RPBE), the mean absolute error was 0.41 eV (46% of the mean size) in rev-vdW-DF2, 0.50 (55%) in r²SCAN+rVV10, 0.35 (39%) in optB88-vdW and 0.16 (18%) in RPBE. On average rev-vdW-DF2 put the 7 from the gas 0.56 eV (77%) too low, the 5 splittings on the surface 0.29 eV (31%) too low and the 3 recombinations 0.28 eV (22%) too high. In rev-vdW-DF2, 29 differences between them of over 0.2 eV (0.87 on average) were 58% off, and 86% had the right sign. So rev-vdW-DF2 missed our pass mark (0.2 eV and 25%, with differences under 50% off and 85% right in sign). RPBE met it. Trends between faces are barely tested. No measured case had a halogen, a precursor or a large ligand, or was on Mo or a silicide.", "A random 162 steps were searched again on PET-MAD alone, about three times as hard and from another seed. In rev-vdW-DF2 its top was over 0.1 eV lower (about 14% of a typical barrier) in 24, and that much higher in 11. Only 10 of the lower ones were converged saddles that lead to the products, and those were at most 0.5 eV lower.", "As a test of the program alone, VASP made r²SCAN+rVV10 single points on the same structures for 1099 steps of smaller fragments without spin. Its barriers differed from our DFT code's by a mean 0.004 eV (0.6% of their mean size), and by at most 0.03."], "outcome": "The top is a saddle that was converged on DFT's forces, with a negative curvature along its mode. DFT relaxations from its two sides gave the structures before and after it. Those could stop at 0.05 eV/Å, so either may be a shelf and no true minimum.", "top_above_the_reactants_eV": {"rev-vdW-DF2": 0.38, "r²SCAN+rVV10": 0.56, "optB88-vdW": 0.35, "RPBE": 0.16, "range": "0.40 eV, 110% of their mean size (0.21 eV without RPBE)"}, "reaction_energy_eV": {"rev-vdW-DF2": -0.82, "r²SCAN+rVV10": -0.63, "optB88-vdW": -0.9, "RPBE": -1.57, "range": "0.94 eV, 96% of their mean size (0.27 eV without RPBE)", "signs": "agree"}, "rates": {"about": "By transition-state theory, at kT/h over the highest in free energy of the top and the two sides, with no tunnelling, diffusion or count of equivalent paths. Where two fragments meet, a constant is per site, and is to be multiplied by both coverages. The adsorbate's atoms vibrate harmonically on a rigid slab, with imaginary modes and those under 50 cm⁻¹ raised to that, which understates the entropy of what is loosely bound.", "°C": [200, 300, 400], "forward": {"rev-vdW-DF2_zero_point_change_to_the_top_eV": -0.04, "rev-vdW-DF2_prefactor_over_the_top_at_300_°C_per_s": "8.6e+12", "log10_rate_constant_per_s": {"rev-vdW-DF2": [9.3, 10.0, 10.4], "r²SCAN+rVV10": [7.4, 8.4, 9.1], "optB88-vdW": [9.6, 10.2, 10.7], "RPBE": [11.6, 11.9, 12.1], "range": [4.2, 3.5, 3.0], "range_without_RPBE": [2.2, 1.8, 1.6]}}, "backward": {"rev-vdW-DF2_zero_point_change_to_the_top_eV": -0.01, "rev-vdW-DF2_prefactor_over_the_top_at_300_°C_per_s": "2.0e+11", "log10_rate_constant_per_s": {"rev-vdW-DF2": [-1.5, 0.8, 2.3], "r²SCAN+rVV10": [-1.3, 0.9, 2.4], "optB88-vdW": [-1.9, 0.4, 2.0], "RPBE": [-7.0, -3.8, -1.6], "range": [5.7, 4.7, 4.0], "range_without_RPBE": [0.6, 0.5, 0.4]}}}, "in_rev-vdW-DF2": {"apart": {"CH3C(O)2CHC(CH3)O*": "C to 1 Rh (×2); O to 2 Rh (×3)", "acac*": "O to 1 Rh (×2); C to 1 Rh (×2)", "O*": "O to 2 Rh"}, "along_the_path": {"before": {"eV_against_the_top_on_the_structures_mesh": -0.1, "parting_C9–O15_Å": 1.49, "bonded": "C to 1 Rh (×2); O to 2 Rh (×2); O to 1 Rh"}, "top": {"eV_against_the_top_on_the_structures_mesh": 0.0, "parting_C9–O15_Å": 1.85, "bonded": "C to 1 Rh (×2); O to 2 Rh (×2); O to 1 Rh"}, "after": {"eV_against_the_top_on_the_structures_mesh": -0.92, "parting_C9–O15_Å": 3.61, "bonded": "C to 1 Rh (×2); O to 2 Rh (×2); O to 1 Rh"}}, "at_the_top": {"bonds_to_the_slab_Å": {"C5–Rh(s)": [2.15], "O6–Rh(s)": [2.1, 2.22], "C7–Rh(s)": [2.12], "O14–Rh(s)": [2.07], "O15–Rh(s)": [2.01, 2.02]}, "own_bonds_Å": {"C1–C5": 1.51, "C5–O6": 1.34, "C5–C7": 1.5, "C7–C9": 1.51, "C9–C10": 1.51, "C9–O14": 1.3}, "bader_charge_e": -1.27, "bader_charges_e": {"C1": 0.02, "C5": 0.53, "O6": -0.99, "C7": -0.09, "C9": 0.87, "C10": 0.04, "O14": -1.05, "O15": -0.78}, "work_function_eV": {"clean": 5.15, "with_it": 4.59}, "d_band_centre_of_the_bonded_atoms_when_clean_eV": -1.73, "largest_move_of_a_slab_atom_Å": 0.1, "wavenumbers_cm-1": "264i 98 124 144 176 200 213 220 232 251 284 301 365 386 437 451 512 553 597 624 761 854 883 956 960 993 999 1116 1173 1206 1242 1315 1339 1342 1417 1420 1425 1429 2911 2940 2944 3002 3015 3040 3050", "structure_Å": "C1 0.00 0.00 2.96; H2 -1.08 0.11 2.83; H3 0.19 -0.52 3.92; H4 0.47 0.99 3.01; C5 0.61 -0.81 1.84; O6 1.93 -0.59 1.69; C7 0.06 -2.13 1.40; H8 0.65 -2.97 1.80; C9 -1.43 -2.27 1.64; C10 -1.90 -2.89 2.93; H11 -1.38 -3.84 3.11; H12 -2.98 -3.06 2.89; H13 -1.69 -2.20 3.77; O14 -2.18 -1.30 1.19; O15 -1.77 -3.71 0.53; Rh(s) 0.79 0.37 0.05; Rh(s) 2.94 -1.41 0.05; Rh(s) 0.51 -2.19 -0.67; Rh(s) -1.65 -0.48 -0.64; Rh(s) -1.92 -3.04 -1.36; Rh(s) -3.40 -4.77 0.03"}}, "run_times": ["a search for a fragment's poses with the learned potential PET-MAD (87 atoms): 802 s on 16 vCPUs (AMD EPYC).", "a search for a step's saddles with the learned potential PET-MAD (87 atoms): 627 s on 16 vCPUs (AMD EPYC).", "rev-vdW-DF2 search for a saddle and its ends in our DFT code, with the learned potential PET-MAD choosing the steps (87 atoms): 3,072 s on 16 vCPUs (Intel Xeon).", "rev-vdW-DF2 relaxation of a slab in our DFT code (72 atoms): 34 s on 16 vCPUs (AMD EPYC).", "rev-vdW-DF2 single point on a slab in our DFT code, with a search for lower electronic states, 3 runs (72 to 87 atoms): 25 to 490 s each on 16 vCPUs (AMD EPYC, Intel Xeon).", "r²SCAN+rVV10 single point on a slab in our DFT code, with a search for lower electronic states, 2 runs (72 to 87 atoms): 122 to 265 s each on 16 vCPUs (AMD EPYC, Intel Xeon).", "optB88-vdW single point on a slab in our DFT code, with a search for lower electronic states, 2 runs (72 to 87 atoms): 38 to 51 s each on 16 vCPUs (AMD EPYC).", "RPBE single point on a slab in our DFT code, with a search for lower electronic states, 2 runs (72 to 87 atoms): 29 to 43 s each on 16 vCPUs (AMD EPYC).", "searches for saddles and their ends with a learned potential, and not DFT (87 atoms): 22 s on one shared H100.", "rev-vdW-DF2 force constants of an adsorbate by finite differences in our DFT code, 3 runs (87 atoms): 645 to 2,158 s each on 16 vCPUs (AMD EPYC, Intel Xeon)."]}